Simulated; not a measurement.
{"formula": "Co2N", "space_group": "P-31m", "property": "magnetic ground state among collinear orders", "method": {"name": "r²SCAN", "program": "dft", "known_error": "On metals of V to Ni other than oxides and halides in our tests, it told rightly whether a magnet has a net moment or is an antiferromagnet in 82 of 96, made strong magnets' net moments 14% too large on average, and gave moments to 13 of 22 that have no magnetic order. Its competing phases and elements may have used any of our builds. Put on one zero, their energies agreed within 0.13 meV per atom in nine of ten, but about one magnetic run in fifty ended in another state."}, "notes": ["The moments are spins alone, and a site's is that within a sphere whose radius is about 0.4 of its atom's shortest bond.", "Plain r²SCAN's moments in the antiferromagnetic metals that we tested were about right where the measured ones are large, but 1 to 2 μB too high where those are about 2 μB or less. Plain r²SCAN also gives moments, small or large, to many metals that have no magnetic order.", "r²SCAN puts the magnetic metals Cr, Fe and Co too low in energy beside many of their compounds, so this crystal's energy above the hull may be too high."], "caution": "Some of these results are doubtful; see the notes after them.", "structure": {"cell": {"a": 4.651, "c": 4.342}, "sites": [["Co", "6k", 0.3332, 0, 0.2448], ["N", "1a", 0, 0, 0], ["N", "2d", "1/3", "2/3", 0.5]], "relaxed_in": "r²SCAN", "starting_structure": "a calculated one from the Open Quantum Materials Database"}, "values": {"magnetic_order": "antiferromagnetic", "kind_of_order_is_decided_in_this_method": true, "net_moment_μB_per_formula_unit": 0.0, "site_moments_μB": {"Co": [0.98, -0.98]}, "list_of_orders": [{"order": "the ground state's order (spins opposed in none of the bridged Co–Co pairs at 2.63 Å, none of the other Co–Co pairs at 2.63 Å, none of the Co–Co pairs at 2.69 Å, all at 2.70 Å, none of the bridged Co–Co pairs at 3.76 Å and all at 3.81 Å)", "energy_meV_per_magnetic_atom": -41}, {"order": "spins opposed in all of the bridged Co–Co pairs at 2.63 Å, all of the other Co–Co pairs at 2.63 Å, none of the Co–Co pairs at 2.69 Å, all at 2.70 Å, all of the bridged Co–Co pairs at 3.76 Å and all at 3.81 Å", "energy_meV_per_magnetic_atom": -33}, {"order": "spins opposed in 2/3 of the bridged Co–Co pairs at 2.63 Å, none of the other Co–Co pairs at 2.63 Å, 2/3 of the Co–Co pairs at 2.69 Å, 4/9 at 2.70 Å, none of the bridged Co–Co pairs at 3.76 Å and 2/3 at 3.81 Å", "energy_meV_per_magnetic_atom": -22}, {"order": "parallel spins (0.4 μB on Co)", "energy_meV_per_magnetic_atom": 0}]}, "ground_state": {"method": "r²SCAN", "program": "dft", "energy_above_hull_meV_per_atom": 208}, "notes_on_the_results": {"notes": ["By their coarse meshes of k-points, the list's energies can be several meV off.", "Another structure of this formula, a measured one (COD 1528414) in space group Pnnm, lies 11 meV per atom below the crystal.", "Spins are parallel out to 2.69 Å, and opposed in all of the Co–Co pairs at 2.70 Å and in none at 3.76 Å. The spins form (001) layers 2.2 Å apart, two up and two down. The pairs that N bridges at over 140° are Co–N–Co at 3.76 Å (180°), all parallel; and Co–N–Co at 3.81 Å (180°), all opposed.", "This is the lowest state found from 26 collinear starts. The list's distances and energies, per Co, are from rougher runs with fewer k-points, on one structure close to the final one. With the two compared states relaxed and with the full k-points, this state lies 27 meV per Co below parallel spins. The list leaves out further states, from −21 up."]}}